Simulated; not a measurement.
{"formula": "LaPd5P2", "space_group": "Immm", "property": "electric field gradients and quadrupole couplings", "method": {"name": "r²SCAN", "program": "dft", "known_error": "In our tests on 74 crystals, 83 quadrupole couplings of various elements lay typically 10% from the measured ones, and within 25% four times in five, though small ones can be far off."}, "notes": ["The gradients are for atoms at rest. Vzz is the tensor's principal value of largest size. A coupling is the size of eQVzz/h, for the isotope's tabulated quadrupole moment Q (Stone, IAEA, INDC(NDS)-0833, 2021). A site's number counts its element's sites in the structure's order."], "caution": "Some of these results are doubtful; see the notes after them.", "values": {"sites": {"La": {"Vzz_1e21_V_per_m2": -4.58, "asymmetry": 0.53, "Vzz_axis": "along a", "isotope": "139La", "quadrupole_coupling_size_MHz": 22.8, "highest_NQR_line_MHz": 4.75}, "Pd1": {"Vzz_1e21_V_per_m2": null}, "Pd2": {"Vzz_1e21_V_per_m2": null}, "P": {"Vzz_1e21_V_per_m2": -3.43, "asymmetry": 0.94}}}, "structure": {"cell": {"a": 4.143, "b": 6.957, "c": 9.393}, "sites": [["La", "2a", 0, 0, 0], ["Pd", "2d", 0.5, 0, 0.5], ["Pd", "8l", 0, 0.197, 0.3447], ["P", "4j", 0.5, 0, 0.2537]], "relaxed_in": "r²SCAN", "starting_structure": "a calculated one from the Alexandria database"}, "ground_state": {"method": "r²SCAN", "program": "dft", "energy_above_hull_meV_per_atom": 38, "magnetic_order": "none"}, "notes_on_the_results": {"notes": ["In 10²¹ V/m², Vzz comes out as +6.7 (asymmetry 0.40) at Pd1 and +3.07 (asymmetry 0.61) at Pd2. That isn't given as a value, since it's what is left of large parts that cancel, on which our codes have disagreed.", "At P, a coarser mesh of k-points may change the gradient by up to a quarter, or by 0.04 × 10²¹ V/m² where it is small.", "Where the asymmetry is near 1, Vzz's sign and axis say little."]}, "run_times": {"this_property": ["r²SCAN single point with electric field gradients, 2 runs (8 atoms): 12 s (1,536 k-points) and 25 s (2,880 k-points) on 16 vCPUs (AMD EPYC)."]}}